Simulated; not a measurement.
{"formula": "TiMnAu6", "space_group": "C2/m", "property": "magnetic moments under pressure", "method": {"name": "r²SCAN, from cells of slightly less and more volume with the shape and atoms relaxed, at 0 K", "program": "dft", "known_error": "In our tests of r²SCAN on three strongly magnetic metals, the net moment's fall with pressure was within 12% of the measured one in two of them, but three times too small in YFe₂, and in 29 crystals whose d ln m/d ln V was 1 or more, another meta-GGA found no magnetic order in half, and typically differed by a factor of two in the rest."}, "notes": ["The values leave out spin–orbit coupling.", "The remaining notes are on the crystal's structure and ground state.", "r²SCAN can give a metal moments that are too large, or that the real one lacks, and can choose the wrong order."], "caution": "The crystal's structure or ground state is in some doubt; see the notes after the results.", "structure": {"cell": {"a": 8.99, "b": 4.109, "c": 8.277, "beta": 117.45}, "sites": [["Ti", "2a", 0, 0, 0], ["Mn", "2c", 0, 0, 0.5], ["Au", "4i", 0.2498, 0, 0.8776], ["Au", "4i", 0.2515, 0, 0.3735], ["Au", "4i", 0.497, 0, 0.7524]], "relaxed_in": "r²SCAN", "starting_structure": "a calculated one from the Alexandria database"}, "values": {"log_moment_slope_with_log_volume": 0.18, "hydrostatic_bulk_modulus_GPa": 151}, "ground_state": {"method": "r²SCAN", "program": "dft", "energy_above_hull_meV_per_atom": 42, "magnetic_order": "ferromagnetic", "kind_of_order_is_decided_in_this_method": false}, "notes_on_the_results": {"notes": ["With 2% less and more volume (steps of 0.02 in ln V), and the shape and atoms relaxed, in the same magnetic order, the pressure changes by +3.19 and −2.85 GPa, which is a bulk modulus of 151 GPa. Each 1% of volume changes a by 0.28%, b by 0.38% and c by 0.37%, and the angles too.", "The integral of the spin density's size, which is 0.63 μB per atom, changes by −0.34% when squeezed and by +0.39% when stretched, so d ln m/d ln V is 0.18. The net moment changes by −0.014 and +0.017 μB per formula unit.", "The remaining notes are on the crystal's structure and ground state.", "The magnetic order is undecided, since the lowest states are too close to rank with confidence."]}, "run_times": {"this_property": ["r²SCAN relaxation in a fixed cell, 9 runs (8 atoms, 675 k-points, spin-polarised): from 18 s (1 step) to 91 s (3 steps) on 16 vCPUs, summing to 8.0 min."]}}